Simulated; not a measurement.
{"material": "amorphous Ti₅₇La₂₈Bi₉Pb₆ oxide", "family": "optical oxide films and glasses", "design": {"base": "Ti", "second": "La", "second_percent": 28, "third": "Pb", "third_percent": 6, "fourth": "Bi", "fourth_percent": 9}, "nominal_atomic_percent": {"Bi": 3.27, "La": 10.16, "O": 63.7, "Pb": 2.18, "Ti": 20.69}, "method": "The learned potential PET-MAD-S 1.6 cooled 6 melts of about 101 atoms (starting temperature 3000 to 3900 K) at 66 to 85 K/ps, with its pressure corrected to DFT's, to 45% of their starting temperature, and then to 300 K in a few ps. r²SCAN+rVV10 then relaxed each glass's atoms and volume at 0 K. Springs kept the hot anions from pairing. So fast a quench leaves more disorder than a real glass has, and the composition may really crystallise or unmix. VASP then calculated the cells in r²SCAN+rVV10 at one k-point, without spin. A cell counts as relaxed if no force is over 0.15 eV/Å. A learned potential proposes how the ions follow a strain or a field, and directions in which it slides are pinned. That can leave one cell's modulus a fifth too high. The moduli are Voigt's averages, an upper bound. Neighbours are counted within 1.32 times the cation's usual distance to its three nearest anions, and their means are over the cations. The mean bond length averages each kind of bond's median. The formation energy is from the elements' crystals and molecules, whose runs had their own cutoff and k-meshes, with no correction. The electrons' responses are plain r²SCAN's. The spectrum is of independent electrons on a finer mesh, with the empty bands raised by HSE06's shift. Tauc's line is fitted where α is 30,000 to 200,000 per cm, and no gap is given where it ends well below the cells' lowest transitions. The index is at 633 nm, from ε∞ in a finite field, with that spectrum's dispersion.", "check_against_measurements": {"summary": "Against measurements on dense films and bulk glasses of oxides and oxynitrides, this method's mean error, and its root-mean-square error in a change, were: density 1% low and 5% (45 cases); Young's modulus 18% low and 21% (29 cases); index 1% high and 3% (34 cases); dielectric constant κ 3% low and 37% (76 cases); Tauc gap 13% low and 23% (31 cases, and 1 with no value). Over amorphous materials of all sorts, they were 1% high and 2% for 50 bond lengths, and 1% high and 13% for 53 coordination numbers. No formation energy or thermal conductivity was compared.", "properties": {"density": {"bar": "met", "least_change_taken_as_resolved": "12%"}, "Young's modulus": {"bar": "missed, with an error in a change of 21% (23% among films), against a bar of 11% and 64% for predicting no change", "least_change_taken_as_resolved": "26%"}, "refractive index": {"bar": "missed, with an error in a change of 4.1% among films, against a bar of 3.5% and 19% for predicting no change", "least_change_taken_as_resolved": "7%"}, "dielectric constant κ": {"bar": "missed, with an error in a change of 37% (45% among films), against a bar of 15% and 90% for predicting no change", "least_change_taken_as_resolved": "57%"}, "Tauc gap": {"bar": "missed, with an error in a change of 23%, against a bar of 9% and 39% for predicting no change", "least_change_taken_as_resolved": "26%"}, "mean bond length": {"bar": "missed, with an error in a change of 2.7% among films, against a bar of 2% and 22% for predicting no change", "least_change_taken_as_resolved": "4%"}, "mean coordination number": {"bar": "missed, with an error in a change of 13% (15% among films), against a bar of 10% and 69% for predicting no change", "least_change_taken_as_resolved": "17%"}}}, "density_g_per_cm3": {"mean": 5.515, "standard_error": 0.024, "cells": 6}, "youngs_modulus_gpa": {"mean": 85.291, "standard_error": 3.996, "cells": 5}, "refractive_index": {"mean": 2.266, "standard_error": 0.012, "cells": 4}, "static_dielectric_constant": {"mean": 25.827, "standard_error": 1.4, "cells": 4}, "tauc_gap_ev": {"mean": 4.035, "standard_error": 0.052, "cells": 4}, "mean_coordination": {"mean": 6.086, "standard_error": 0.068, "cells": 6}, "mean_bond_length_angstrom": {"mean": 2.207, "standard_error": 0.007, "cells": 6}, "formation_energy_ev_per_atom": {"mean": -3.235, "standard_error": 0.017, "cells": 6}, "reuss_lower_bound_on_youngs_modulus_gpa": 70.412, "neighbours": {"Bi": {"O": {"number": 5.75, "median_distance_angstrom": 2.349}}, "La": {"O": {"number": 7.823, "median_distance_angstrom": 2.508}}, "O": {"Bi": {"number": 0.298, "median_distance_angstrom": 2.349}, "La": {"number": 1.256, "median_distance_angstrom": 2.508}, "Pb": {"number": 0.207, "median_distance_angstrom": 2.523}, "Ti": {"number": 1.707, "median_distance_angstrom": 1.922}}, "Pb": {"O": {"number": 6.154, "median_distance_angstrom": 2.523}}, "Ti": {"O": {"number": 5.272, "median_distance_angstrom": 1.922}}}, "spectrum": {"note": "Near and below the gap it includes the defect states that so fast a quench leaves.", "photon_energy_ev": [3.0, 3.5, 4.0, 4.5, 5.0, 5.5, 6.0, 6.5, 7.0], "epsilon_2": [0.0, 0.0, 0.036, 0.61, 2.277, 4.314, 5.488, 5.789, 5.968]}, "notes_on_the_results": {"remarks": ["Cell 3 gave no elastic constants. They came out unstable, which this method's noise can cause.", "HSE06's highest filled and lowest empty levels at Γ, which may be a defect's, lie 3.84, 3.83, 3.74, 3.99 eV apart in the cells. It puts the six levels on each side of the gap 1.06 eV further apart, on average, than r²SCAN does.", "Tauc's line is fitted to the cells' mean r²SCAN spectrum of independent electrons, raised by that much, where α is 30,000 to 200,000 cm⁻¹. α first reaches 10,000 cm⁻¹ at 4.20 eV and 100,000 cm⁻¹ at 4.75 eV.", "The cells' own indices are 2.248, 2.263, 2.254, 2.299, and those cells' mean density is 5.546 g/cm³."]}, "run_times": ["melt and quench on the learned potential PET-MAD-S 1.6 (with VASP's single points, to correct its pressure), 6 runs (99 to 102 atoms): 4,873 to 7,603 s each on 4 vCPUs (AMD EPYC, Intel Xeon).", "r²SCAN+rVV10 relaxation in VASP, 6 runs (99 to 102 atoms): 535 to 1,393 s each on 16 vCPUs (AMD EPYC, Intel Xeon).", "r²SCAN response to a field in VASP, 4 runs (99 to 102 atoms): 1,566 to 2,298 s each on 16 vCPUs (AMD EPYC, Intel Xeon).", "r²SCAN response to a field in VASP (again, by damped steps, as the Born charges had missed their sum rule), 3 runs (99 to 102 atoms): 2,344 to 3,514 s each on 16 vCPUs (AMD EPYC, Intel Xeon).", "r²SCAN+rVV10 force constants in VASP, 4 runs (99 to 102 atoms): 1,014 to 1,534 s each on 16 vCPUs (AMD EPYC).", "r²SCAN+rVV10 elastic constants in VASP, 5 runs (99 to 102 atoms): 1,198 to 2,104 s each on 16 vCPUs (AMD EPYC, Intel Xeon).", "HSE06 levels in VASP, 4 runs (99 to 102 atoms): 349 to 848 s each on 16 vCPUs (AMD EPYC, Intel Xeon).", "r²SCAN optical spectrum in VASP, 4 runs (99 to 102 atoms): 609 to 1,315 s each on 16 vCPUs (AMD EPYC).", "r²SCAN+rVV10 elastic constants in VASP, with no result: 4,217 s on 16 vCPUs (AMD EPYC)."]}